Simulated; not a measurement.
{"series": "Exchange of hydroxide, oxide or water for C₂H₆O₂, to give M(IV) with 1 × ethylene glycol, at a net charge of 0", "what_changes": "the element M", "about": "These values are gathered from the members' own records, and the series may have further members that aren't given here. A pair of members is compared in the methods that have both. The methods disagree on it if two put it in opposite orders, each by more than any stated margin, and it's otherwise too close to tell if one is within that margin. Signs are counted likewise. A percentage is null where the mean size is within the margin. Agreement between methods doesn't show that they're right.", "quantities": [{"quantity": "log₁₀ K of exchange, with 12 outer waters", "methods_and_checks": ["Single points in def2-TZVPD and SMD water, with any CCSD(T) in a local approximation (DLPNO) and near its basis limit, on B3LYP-D4's structures and vibrations of the lowest forms that a learned potential proposed, at 25 °C. Any CCSD(T) has ωB97M-V's outer waters. All methods share their arrangements, which scatter by about 6 kJ/mol a solute, so small differences between members may be chance. We found too few measured constants of this sort to check it. As a rough guide, this is the check of our binding constants. Against 553 binding constants that were measured, or follow from measured constants, ωB97M-V's values with 12 outer waters were 2.5 powers of ten off on average (50% of their mean size), with a mean error of +1.8.", {"for": ["Ti"], "about": "The local approximation can err more for a metal's oxo ions than for other species. On seven such reactions it was within 0.04 eV of canonical CCSD(T) for four, and off by 1.0, 2.2 and 2.3 powers of ten for the rest, the last being for HMnO₄'s pKa with no outer waters, which it puts at −2.0 against the canonical −4.3 (about 50% off)."}], "members": [{"member": "Si", "note": "[Si(OH)₄] + C₂H₆O₂ ⇌ [Si(C₂H₅O₂)(OH)₃] + H₂O.", "ωB97M-V": -1.7, "PBE0-D3(BJ)": -1.9, "r²SCAN-D4": -2.2, "CCSD(T)": -1.6}, {"member": "Ti", "note": "[Ti(OH)₄(H₂O)₂] + C₂H₆O₂ ⇌ [Ti(C₂H₅O₂)(OH)₃] + 3 H₂O.", "ωB97M-V": 2.8, "PBE0-D3(BJ)": 5.1, "r²SCAN-D4": 3.5, "CCSD(T)": 3.9}, {"member": "Ge", "note": "[Ge(OH)₄] + C₂H₆O₂ ⇌ [Ge(C₂H₅O₂)(OH)₃] + H₂O.", "ωB97M-V": -0.3, "PBE0-D3(BJ)": -0.1, "r²SCAN-D4": -0.1, "CCSD(T)": -0.5}, {"member": "Zr", "note": "[Zr(OH)₄(H₂O)₂] + C₂H₆O₂ ⇌ [Zr(C₂H₅O₂)(OH)₃(H₂O)] + 2 H₂O.", "ωB97M-V": 1.4, "PBE0-D3(BJ)": 2.3, "r²SCAN-D4": 1.3, "CCSD(T)": 2.1}, {"member": "Hf", "note": "[Hf(OH)₄(H₂O)₂] + C₂H₆O₂ ⇌ [Hf(C₂H₅O₂)(OH)₃(H₂O)] + 2 H₂O.", "ωB97M-V": 2.0, "PBE0-D3(BJ)": 2.8, "r²SCAN-D4": 2.2, "CCSD(T)": 2.6}], "agreement": {"margin": 0.5, "all methods": {"on_each_member's_sign": {"agree": 4, "disagree": 0, "too_close_to_tell": 1}, "on_each_pair's_order": {"agree": 9, "disagree": 0, "too_close_to_tell": 1}}, "PBE0-D3(BJ) against ωB97M-V": {"on_each_member's_sign": {"agree": 4, "disagree": 0, "too_close_to_tell": 1}, "on_each_pair's_order": {"agree": 9, "disagree": 0, "too_close_to_tell": 1}, "mean_difference": 0.8, "mean_absolute_difference_as_percent_of_the_mean_size": 53.7, "mean_absolute_difference_in_changes_between_members_as_percent_of_their_mean_size": 50.4}, "r²SCAN-D4 against ωB97M-V": {"on_each_member's_sign": {"agree": 4, "disagree": 0, "too_close_to_tell": 1}, "on_each_pair's_order": {"agree": 10, "disagree": 0}, "mean_difference": 0.1, "mean_absolute_difference_as_percent_of_the_mean_size": 20.7, "mean_absolute_difference_in_changes_between_members_as_percent_of_their_mean_size": 23.9}, "CCSD(T) against ωB97M-V": {"on_each_member's_sign": {"agree": 4, "disagree": 0, "too_close_to_tell": 1}, "on_each_pair's_order": {"agree": 9, "disagree": 0, "too_close_to_tell": 1}, "mean_difference": 0.46, "mean_absolute_difference_as_percent_of_the_mean_size": 32.9, "mean_absolute_difference_in_changes_between_members_as_percent_of_their_mean_size": 28.3}}}, {"quantity": "log₁₀ K of exchange, with no outer waters", "methods_and_checks": ["Single points in def2-TZVPD and SMD water, with any CCSD(T) in a local approximation (DLPNO) and near its basis limit, on B3LYP-D4's structures and vibrations of the lowest forms that a learned potential proposed, at 25 °C. Each species' form was chosen by ωB97M-V, allowing for outer waters, and so needn't be its lowest without them, or in another method. We found too few measured constants of this sort to check it. As a rough guide, this is the check of our binding constants. Against 553 binding constants that were measured, or follow from measured constants, ωB97M-V's values with no outer waters were 9.3 powers of ten off on average (185% of their mean size), with a mean error of +9.3.", {"for": ["Ti"], "about": "The local approximation can err more for a metal's oxo ions than for other species. On seven such reactions it was within 0.04 eV of canonical CCSD(T) for four, and off by 1.0, 2.2 and 2.3 powers of ten for the rest, the last being for HMnO₄'s pKa with no outer waters, which it puts at −2.0 against the canonical −4.3 (about 50% off)."}], "members": [{"member": "Si", "note": "[Si(OH)₄] + C₂H₆O₂ ⇌ [Si(C₂H₅O₂)(OH)₃] + H₂O.", "ωB97M-V": -1.7, "PBE0-D3(BJ)": -1.8, "r²SCAN-D4": -1.7, "LC-ωPBE-D3(BJ)": -1.8, "CCSD(T)": -1.6}, {"member": "Ti", "note": "[Ti(OH)₄(H₂O)₂] + C₂H₆O₂ ⇌ [Ti(C₂H₅O₂)(OH)₃] + 3 H₂O.", "ωB97M-V": 5.0, "PBE0-D3(BJ)": 6.0, "r²SCAN-D4": 4.7, "LC-ωPBE-D3(BJ)": 6.5, "CCSD(T)": 6.1}, {"member": "Ge", "note": "[Ge(OH)₄] + C₂H₆O₂ ⇌ [Ge(C₂H₅O₂)(OH)₃] + H₂O.", "ωB97M-V": -1.6, "PBE0-D3(BJ)": -2.3, "r²SCAN-D4": -1.7, "LC-ωPBE-D3(BJ)": -1.9, "CCSD(T)": -1.8}, {"member": "Zr", "note": "[Zr(OH)₄(H₂O)₂] + C₂H₆O₂ ⇌ [Zr(C₂H₅O₂)(OH)₃(H₂O)] + 2 H₂O.", "ωB97M-V": 1.1, "PBE0-D3(BJ)": 1.5, "r²SCAN-D4": 1.3, "LC-ωPBE-D3(BJ)": 1.8, "CCSD(T)": 1.8}, {"member": "Hf", "note": "[Hf(OH)₄(H₂O)₂] + C₂H₆O₂ ⇌ [Hf(C₂H₅O₂)(OH)₃(H₂O)] + 2 H₂O.", "ωB97M-V": 1.2, "PBE0-D3(BJ)": 1.4, "r²SCAN-D4": 1.1, "LC-ωPBE-D3(BJ)": 1.7, "CCSD(T)": 1.8}], "agreement": {"margin": 0.5, "all methods": {"on_each_member's_sign": {"agree": 5, "disagree": 0}, "on_each_pair's_order": {"agree": 8, "disagree": 0, "too_close_to_tell": 2}}, "PBE0-D3(BJ) against ωB97M-V": {"on_each_member's_sign": {"agree": 5, "disagree": 0}, "on_each_pair's_order": {"agree": 8, "disagree": 0, "too_close_to_tell": 2}, "mean_difference": 0.16, "mean_absolute_difference_as_percent_of_the_mean_size": 22.6, "mean_absolute_difference_in_changes_between_members_as_percent_of_their_mean_size": 24.1}, "r²SCAN-D4 against ωB97M-V": {"on_each_member's_sign": {"agree": 5, "disagree": 0}, "on_each_pair's_order": {"agree": 8, "disagree": 0, "too_close_to_tell": 2}, "mean_difference": -0.06, "mean_absolute_difference_as_percent_of_the_mean_size": 6.6, "mean_absolute_difference_in_changes_between_members_as_percent_of_their_mean_size": 6.8}, "LC-ωPBE-D3(BJ) against ωB97M-V": {"on_each_member's_sign": {"agree": 5, "disagree": 0}, "on_each_pair's_order": {"agree": 8, "disagree": 0, "too_close_to_tell": 2}, "mean_difference": 0.46, "mean_absolute_difference_as_percent_of_the_mean_size": 29.2, "mean_absolute_difference_in_changes_between_members_as_percent_of_their_mean_size": 27.2}, "CCSD(T) against ωB97M-V": {"on_each_member's_sign": {"agree": 5, "disagree": 0}, "on_each_pair's_order": {"agree": 8, "disagree": 0, "too_close_to_tell": 2}, "mean_difference": 0.46, "mean_absolute_difference_as_percent_of_the_mean_size": 25.5, "mean_absolute_difference_in_changes_between_members_as_percent_of_their_mean_size": 19.8}}}, {"quantity": "the product's shortest bond from the centre to that ligand, in Å", "methods_and_checks": ["B3LYP-D4 in C-PCM water, with no outer waters. Each species' form was chosen by ωB97M-V, allowing for outer waters, and so needn't be its lowest without them, or in another method."], "members": [{"member": "Si", "note": "In [Si(C₂H₅O₂)(OH)₃].", "B3LYP-D4": 1.633}, {"member": "Ti", "note": "In [Ti(C₂H₅O₂)(OH)₃].", "B3LYP-D4": 1.841}, {"member": "Ge", "note": "In [Ge(C₂H₅O₂)(OH)₃].", "B3LYP-D4": 1.785}, {"member": "Zr", "note": "In [Zr(C₂H₅O₂)(OH)₃(H₂O)].", "B3LYP-D4": 2.041}, {"member": "Hf", "note": "In [Hf(C₂H₅O₂)(OH)₃(H₂O)].", "B3LYP-D4": 2.048}]}]}